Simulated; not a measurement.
{"formula": "Hf3V4P4", "space_group": "Immm", "property": "Bader charges", "method": {"name": "r²SCAN, with Bader's analysis of the density", "program": "our DFT code", "known_error": "In our tests on over 100 crystals, our DFT code's and VASP's mean charges of an element differed by 0.01 e in the median, and by about 0.3 e at most, in perchlorates, where our DFT code's match a calculation with all the electrons."}, "notes": ["Sites are numbered by element in the order of the structure's list, and are given only where an element's atoms differ by 0.05 e or more.", "A Bader charge is not an oxidation state: in a salt it's usually smaller, and in an alloy it also counts how the atoms share the space.", "Our own script averages the atoms' charges, and gives any maximum of the density on a bond between two like atoms of a non-metal or metalloid to those atoms.", "Electrons between the atoms, as in an electride, count as an atom's unless the density has a maximum there.", "The values leave out spin–orbit coupling."], "values": {"mean_charges_e": {"Hf": 1.5, "V": 0.73, "P": -1.85}, "charges_of_unlike_sites_e": {"Hf1": 1.63, "Hf2": 1.43, "P1": -1.78, "P2": -1.93}, "mean_basin_volumes_Å3": {"Hf": 13.7, "V": 11.1, "P": 19.2}}, "structure": {"cell": {"a": 3.445, "b": 7.281, "c": 12.925}, "sites": [["Hf", "2a", 0, 0, 0], ["Hf", "4j", 0.5, 0, 0.3849], ["V", "8l", 0, 0.3024, 0.3231], ["P", "4h", 0, 0.2071, 0.5], ["P", "4i", 0, 0, 0.231]], "relaxed_in": "r²SCAN", "starting_structure": "a calculated one from the Alexandria database"}, "ground_state": {"method": "r²SCAN", "program": "our DFT code", "energy_above_hull_meV_per_atom": 90, "magnetic_order": "none"}, "run_times": {"this_property": ["Our DFT code, r²SCAN single point with Bader charges (11 atoms, 648 k-points): 10 s on 16 vCPUs (AMD EPYC)."]}}